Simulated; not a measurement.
{"formula": "Cs2Pu3Se6", "space_group": "C2/m", "property": "band gap", "method": {"name": "HSE06, without phonons or spin–orbit coupling", "program": "dft", "known_error": "We have no test on such magnets, and in our tests on four magnetic dioxides of actinides HSE06 missed the measured gap by 0.3 eV on average."}, "notes": ["Whether the gap is direct is judged in the zone of the magnetic cell, which is twice as large as the crystal's primitive cell and folds its bands.", "HSE06 with spin–orbit coupling isn't set up here for magnets.", "Spin–orbit coupling, which is left out, splits a partly filled f shell, and may change this gap markedly.", "The remaining notes are on the crystal's structure and ground state.", "A partly filled 5f shell has several states in r²SCAN, and a calculation can end in one that is up to 0.1 eV per atom above the lowest, with another gap and another ranking of the magnetic orders.", "r²SCAN puts the filled 5f levels of plutonium too high and the empty ones too low, which can close a gap.", "r²SCAN+rVV10 can give a metal moments that are too large, or that the real one lacks, and can choose the wrong order."], "caution": "The crystal's structure or ground state is in some doubt; see the notes after the results.", "values": {"band_gap_eV": 0.84, "gap_type": "indirect, but nearly direct", "least_direct_gap_eV": 0.85, "band_gap_with_spin_orbit_eV": null}, "structure": {"cell": {"a": 7.396, "b": 12.619, "c": 8.757, "beta": 105.75}, "sites": [["Cs", "4g", 0, 0.1684, 0], ["Pu", "2c", 0, 0, 0.5], ["Pu", "4h", 0, 0.3343, 0.5], ["Se", "4i", 0.2683, 0, 0.3146], ["Se", "8j", 0.2266, 0.1675, 0.682]], "relaxed_in": "r²SCAN+rVV10", "starting_structure": "a calculated one from the Alexandria database"}, "ground_state": {"method": "r²SCAN+rVV10", "program": "dft", "energy_above_hull_meV_per_atom": 14, "band_gap_eV": 0.0, "band_gap_with_spin_orbit_eV": 0.0, "magnetic_order": "antiferromagnetic"}, "notes_on_the_results": {"notes": ["The structure was relaxed as a metal's, since r²SCAN+rVV10 leaves it no gap.", "The remaining notes are on the crystal's structure and ground state.", "The ground state's moments on plutonium are the spins alone, without the orbital moments that spin–orbit coupling brings. The real moments on plutonium, and their order, may be quite different, or they may vanish.", "In its magnetic order, a distortion strains the crystal by up to 0.6%, which is averaged out in the structure that is given.", "Spin–orbit coupling takes the ground state's density of states at the Fermi level from 0.69 to 0.96 per eV per atom. So large a change may come from a sharp peak, and is then unreliable."]}, "run_times": {"this_property": ["HSE06 single point with band energies, with its SCF unconverged, 2 runs (22 atoms, 12 k-points, bands at 7 k-points, spin-polarised): 5.1 to 10 min each on 32 vCPUs (Intel Xeon).", "PBEsol+U single point, 2 runs (22 atoms, 4 k-points, spin-polarised): 16 s to 4.3 min each on 4 vCPUs (AMD EPYC).", "PBEsol+U search for the lowest filling of the orbitals (22 atoms, 4 k-points, spin-polarised, light settings): 8.2 min on 4 vCPUs (AMD EPYC).", "HSE06 single point with band energies, 4 runs (22 atoms, 12 k-points, spin-polarised): from 4.1 h (bands at 15 k-points) to 6.4 h (bands at 8 k-points) on 32 vCPUs (Intel Xeon), summing to 20 h.", "Together these used 644 vCPU-hours."]}}